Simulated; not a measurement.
{"formula": "Na4PbO4", "space_group": "P-1", "property": "point defect", "of": {"defect": "Mn on Pb's site"}, "method": {"name": "DD-RSH-CAM supercell at one k-point, with the atoms held where r²SCAN left them after a search in PBEsol, and corrected for its size", "program": "VASP 6.6.1, with our DFT code for the band gap and the permittivities, and pydefect 0.10.1 for the correction", "known_error": "Only four levels of V to Ni in semiconductors were checked, which were 0.5 eV from measured ones on average and up to 1.2."}, "notes": ["Charges from +3 to +1 were calculated, in a supercell of 54 atoms whose images lie 9.8 Å apart. There, at one mean-value k-point, away from Γ, VASP relaxed 16 defect structures with PBEsol, and then, with r²SCAN, the best at each charge that the defect held. A relaxation stops, often at its first step in the second functional, once it is predicted to gain under 4 meV more in the first or 8 meV in the second, and that gain is counted. One that runs out of steps may have up to 50 meV left. The size correction (after Kumagai and Oba) uses a static permittivity of 6.7 to 8.5 by axis.", "Only the nearest neighbours are listed, so longer bonds may be left out.", "In our tests on nine oxides of Zn, Cd or main-group metals, DD-RSH-CAM's gap was always wider than the measured one, by 0.7 eV on average. So this gap may be too wide, and levels may lie nearer one edge or both than is given.", "The remaining notes are on the crystal's structure and ground state.", "The gap in r²SCAN is typically 20 to 30% too narrow, by our tests."], "caution": "Some of these results are doubtful; see the notes after them.", "values": {"host_band_gap_eV": 4.81, "stable_charges": null, "transition_levels": [{"charges": "+3/+1", "above_valence_band_eV": null, "below_conduction_band_eV": null}, {"charges": "+1/0", "above_valence_band_eV": null, "below_conduction_band_eV": null}]}, "structure": {"cell": {"a": 5.931, "b": 5.936, "c": 8.965, "alpha": 70.93, "beta": 82.49, "gamma": 68.76}, "sites": [["Na", "2i", 0.2214, 0.1121, 0.2054], ["Na", "2i", 0.2357, 0.9808, 0.5677], ["Na", "2i", 0.2461, 0.564, 0.4086], ["Na", "2i", 0.2518, 0.7481, 0.9949], ["Pb", "2i", 0.225, 0.3389, 0.7709], ["O", "2i", 0.0107, 0.1155, 0.8041], ["O", "2i", 0.0147, 0.685, 0.6225], ["O", "2i", 0.3419, 0.348, 0.9734], ["O", "2i", 0.4915, 0.1996, 0.6146]], "relaxed_in": "r²SCAN", "starting_structure": "a calculated one from the Materials Project"}, "ground_state": {"method": "r²SCAN", "program": "our DFT code", "energy_above_hull_meV_per_atom": 22, "magnetic_order": "none"}, "notes_on_the_results": {"notes": ["VASP then ran DD-RSH-CAM on four of the defect's structures and on the perfect cell, with the atoms held. Those are the states that were stable in r²SCAN or might become so, with any other spin that lay lowest in PBEsol but that neither of the two could hold, and the hybrid hasn't tested any other charge. The valence-band top is the perfect cell's highest level, moved by r²SCAN's step from its k-point to the true top, and the gap of 4.8 eV is DD-RSH-CAM's by our DFT code. These values leave out spin–orbit coupling, which hardly changes the ground state's gap. DD-RSH-CAM's share of exact exchange falls from 100% at short range to 31% at long range, which is the inverse of the crystal's electronic permittivity, and is half way between at 0.4 Å.", "As the Fermi level rises through the gap, the defect's charge seems to go from +3 to +1, then 0. (+3/+1) isn't settled, and came out 0.26 eV above the valence-band top and 4.55 eV below the conduction-band bottom. It takes more than one electron at once (negative U), and there the charge +2 lies 0.11 eV higher. (+1/0) isn't settled: at a charge of 0, a further electron may well be held like the one before it, but this method can't show by how much. It isn't known whether the defect can turn negative.", "Counting from the valence-band top, the study from r²SCAN's energies, in HSE06's gap of 2.8 eV, has (+2/+1) at 0.30 eV; (+1/0) not settled. That puts (+2/+1) 2.51 eV below HSE06's conduction-band bottom.", "At a charge of +3, with two unpaired electrons and 51% of the atoms' spin on one Mn, it has 4 O at 1.65 Å, where Pb had 4 O at 2.05 to 2.09 Å. At a charge of +1, with two unpaired electrons and 75% of the atoms' spin on one Mn, it has 4 O at 1.71 Å, where Pb had 4 O at 2.05 to 2.09 Å.", "At a charge of +3, DD-RSH-CAM leaves a force of 5.0 eV/Å, net of any in the perfect cell, on an atom, so that state might gain up to some tenths of an eV by relaxing.", "Where Mn has a partly filled d or f shell, its levels are less sure, since its structures and spins come from semilocal functionals, and a hybrid too can misplace such a shell. At a charge of +3 the host's own atoms have taken moments in the hybrid, which the runs without spin lack. That can make it far too stable, so these levels and energies can't be trusted. That near the valence-band top, and at so high a charge, (+3/+1) may not lie in the gap at all, given the error of the correction for the cell's size.", "The remaining notes are on the crystal's structure and ground state.", "Learned potentials relaxed some other structures of this formula and put them higher, and DFT didn't calculate them, so one may still be lower."]}, "run_times": {"this_property": ["Our DFT code, r²SCAN DFPT permittivity and Born charges with their ground state (18 atoms, 60 k-points, further k-points of its own for the field's response): 5.8 min on 4 vCPUs (Intel Xeon Platinum 8488C).", "Our DFT code, RPA@r²SCAN dielectric matrix at one q-point with its ground state (18 atoms, 4 k-points, 1,160 empty bands, 150 eV screening cutoff): 30 s on 16 vCPUs (AMD EPYC).", "Our DFT code, DD-RSH-CAM single point (18 atoms, 32 k-points): 2.0 min on 16 vCPUs (AMD EPYC).", "Our DFT code, r²SCAN single point (18 atoms, 32 k-points): 19 s on 4 vCPUs (AMD EPYC).", "Our DFT code, HSE06 single point (18 atoms, 32 k-points): 1.8 min on 16 vCPUs (AMD EPYC).", "Our DFT code, r²SCAN single point with band energies (18 atoms, 75 k-points, bands at 4 k-points): 8 s on 16 vCPUs (AMD EPYC).", "Our DFT code, r²SCAN DFPT Γ-point phonons, permittivity and Born charges with their ground state (18 atoms, 60 k-points, further k-points of its own for the field's response): 94 s on 16 vCPUs (AMD EPYC).", "pydefect, finite-size charge corrections, 24 runs: 2 to 3 s each on 4 vCPUs, summing to 57 s.", "Its runs, timed or not, include those on the perfect crystal, and the semilocal search for the defect's structures."]}}